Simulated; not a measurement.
{"formula": "ThSb", "space_group": "Pm-3m", "property": "orbital make-up of the electronic states", "method": {"name": "r²SCAN+rVV10, with Löwdin's projections of the states", "program": "our DFT code", "known_error": "In our tests on 61 crystals, our DFT code and VASP agreed within 0.05 eV on a centre and 1 point on a share nine times in ten, but another choice of orbitals often changes a share by 10 to 60% of itself, and typically moves a centre by 0.1 eV, or by 0.3 for an early metal's d and 0.7 for a metal's p."}, "notes": ["Our DFT code projects the states on free atoms' orbitals, made orthogonal by Löwdin's method, and our own script averages over energy, so counts and shares are approximate.", "A shell's centre is the mean energy of the middle 80% of its filled states, over all its element's atoms, and its marks are the means around their 10% and 90% points. Its count includes its share of the bonds, so a formally empty shell has one too.", "Energies are from the Fermi level, and states are counted down to −12 eV, or −17 for Th 6d, Sb 5s and Sb 5p. A shell may have gaps between its marks, so its centre is a mean and needn't be a level. Weight in a distant band can pull a mark far out, and the centre too.", "Densities of states are of both spins, and are converged to about 5%, except beside narrow peaks and in dips. Those at the Fermi level are averaged over about 0.1 eV, so beside a steep edge they take in its tail.", "The rest of the states lies in shells that aren't named, such as most elements' outer s, or in no orbital, as between the atoms. Most metals' empty p shells aren't projected on, so their neighbours' counts and shares take in part of that weight.", "The d shell of Th is wide enough to take in part of the neighbours' states, so its weight in the filled states and at the Fermi level can be too high.", "The f shell of Th is empty in the free atom, so its count is mixed in from other states, and its weight in the filled states and at the Fermi level depends much on the projection.", "These states are calculated without spin–orbit coupling, which would split Sb 5p, Th 5f and Th 6d.", "The remaining notes are on the crystal's structure and ground state.", "A real form can lie above another if it is made at high pressure or temperature. DFT can also misrank two forms, as r²SCAN puts rutile above anatase, and hcp Co above bcc."], "caution": "The crystal's structure or ground state is in some doubt; see the notes after the results.", "values": {"filled_shells": {"Th 6d": {"electrons_per_atom": 2.8, "centre_eV": null, "lower_mark_eV": null, "upper_mark_eV": -0.4}, "Th 5f": {"electrons_per_atom": 0.5, "centre_eV": -1.55, "lower_mark_eV": -4.4, "upper_mark_eV": -0.3}, "Sb 5s": {"electrons_per_atom": 1.5, "centre_eV": -9.27, "lower_mark_eV": -9.9, "upper_mark_eV": -7.0}, "Sb 5p": {"electrons_per_atom": 3.5, "centre_eV": -2.54, "lower_mark_eV": -4.2, "upper_mark_eV": -0.8}}, "states_at_the_fermi_level_per_eV_per_atom": 0.52, "mean_states_per_eV_per_atom_in_ranges_from_the_fermi_level": {"−1.5 to 0 eV": 0.85, "−0.3 to 0 eV": 0.53, "0 to 0.3 eV": 0.59, "0 to 1.5 eV": 1.01}, "shares_at_the_fermi_level_percent": {"Th 6d": 69, "Th 5f": 15, "Sb 5p": 10, "the rest": 7}, "states_at_the_fermi_level_per_eV_per_atom_of_its_element": {"Th 6d": 0.71, "Th 5f": 0.15, "Sb 5s": 0.002, "Sb 5p": 0.1}}, "structure": {"cell": {"a": 3.858}, "sites": [["Th", "1a", 0, 0, 0], ["Sb", "1b", 0.5, 0.5, 0.5]], "relaxed_in": "r²SCAN+rVV10", "starting_structure": "a calculated one from the Materials Project"}, "ground_state": {"method": "r²SCAN+rVV10", "program": "our DFT code", "energy_above_hull_meV_per_atom": 137, "magnetic_order": "ferromagnetic", "kind_of_order_is_decided_in_this_method": false}, "notes_on_the_results": {"notes": ["Part of Th 6d lies far down, among the s bands, which pull its lower mark down to −7.4 eV, and can pull its centre too, which comes out at −2.41 eV, so neither is given as a value.", "Within 1.5 eV of the Fermi level the density of states, per eV and atom and averaged over about 0.1 eV, is highest (2.54) at the upper end of that range. Within 1.5 eV of the Fermi level it is lowest (0.52) at the Fermi level.", "The remaining notes are on the crystal's structure and ground state.", "The crystal lies 137 meV per atom above another structure of this formula, a measured one (COD 9008745) in space group Fm-3m.", "The magnetic order is undecided, since the lowest states are too close to rank with confidence. DFT often gives a metal weak moments that the real one lacks, so this one's may not be real."]}, "run_times": {"this_property": ["Our DFT code, r²SCAN+rVV10 single point with density of states (2 atoms, 9×9×9 k-mesh, 17×17×17 k-mesh for the density of states, spin-polarised): 18 s on 4 vCPUs (AMD EPYC)."]}}